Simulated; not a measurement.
{"formula": "Co2FeSe4", "space_group": "C2/m", "property": "plasma frequency and Fermi velocity", "method": {"name": "r²SCAN", "program": "The DFT code and BoltzTraP2 26.3.1", "known_error": "In our tests on 28 metals, its plasma frequencies missed the measured ones by 13% in the median and were mostly too high, most of all in the magnets Fe and FeSn, at 1.7 and 2.6 times the measured."}, "notes": ["BoltzTraP2 interpolated the bands from 620 irreducible k-points. The sums over the Fermi surface are at 300 K, without spin–orbit coupling. The plasma frequency is Drude's, unscreened. All electrons are taken to have one mean free path λ, which isn't calculated. Correlations that make electrons heavier are left out.", "These are the figures of the magnetic order that is given, and can change much with that order.", "The remaining notes are on the crystal's structure and ground state.", "A non-collinear magnetic order, of which none was calculated, may be lower.", "Without a U, r²SCAN can turn an insulating sulfide or selenide with moments into a metal, as r²SCAN did GaV₄S₈ in our tests, though most such metals had no gap in HSE06 either.", "r²SCAN can give a metal moments that are too large, or that the real one lacks, and can choose the wrong order."], "caution": "Some of these results are doubtful; see the notes after them.", "structure": {"cell": {"a": 12.783, "b": 3.553, "c": 6.175, "beta": 119.62}, "sites": [["Co", "4i", 0.2551, 0, 0.2657], ["Fe", "2a", 0, 0, 0], ["Se", "4i", 0.1377, 0, 0.4657], ["Se", "4i", 0.363, 0, 0.0329]], "relaxed_in": "r²SCAN", "starting_structure": "a calculated one from the Materials Project"}, "values": {"plasma_frequency_eV": 1.31, "rms_fermi_velocity_1e5_m_per_s": 2.13, "resistivity_times_mean_free_path_1e-16_ohm_m2": 66.3, "lowest_plasma_frequency_eV": 1.03, "highest_plasma_frequency_eV": 1.66, "resistivity_times_mean_free_path_along_best_axis_1e-16_ohm_m2": 45.3, "resistivity_times_mean_free_path_along_worst_axis_1e-16_ohm_m2": 94.1}, "ground_state": {"method": "r²SCAN", "program": "dft", "energy_above_hull_meV_per_atom": 64, "magnetic_order": "antiferromagnetic"}, "notes_on_the_results": {"notes": ["The plasma frequency is 1.66 eV at 7° from a, 1.14 along b and 1.03 at 7° from the normal to the ab plane, with a root mean square of 1.31. On their own k-mesh, these sums have 0.25 states per eV and atom at the Fermi level.", "The resistivity times λ is 45.3 × 10⁻¹⁶ Ω m² at 8° from a, 79.7 along b and 94.1 at 8° from the normal to the ab plane, with a harmonic mean of 66.3.", "In this method it has few carriers, whose number rests on a slight overlap of the bands, so these figures are only rough."]}, "run_times": {"this_property": ["r²SCAN single point with band energies, 6 runs (14 atoms, 336 k-points, spin-polarised): from 46 s (bands at 88 k-points) to 71 s (bands at 320 k-points) on 16 vCPUs (AMD EPYC), summing to 5.8 min.", "BoltzTraP2, band interpolation and Boltzmann transport, 3 runs (14 atoms, 12 bands): from 5 s (88 irreducible k-points) to 7 s (620 irreducible k-points) on 4 vCPUs (AMD EPYC), summing to 17 s.", "Together these used 94 vCPU-minutes."]}}